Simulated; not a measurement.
{"formula": "Cr2B", "space_group": "I4/mcm", "property": "pair of antisites", "of": {"defect": "B and Cr on each other's sites", "charge": 0}, "method": {"name": "r²SCAN supercell, relaxed in a fixed cell", "program": "dft", "known_error": "It wasn't checked against measurement; in our tests larger cells changed it by up to 0.52 eV, and may change it by more where the two atoms aren't neighbours or leave their sites."}, "notes": ["Those differ slightly, which adds to the error of any difference between the runs, and can by itself fail a check.", "Two nearby atoms of unlike elements, from among B and Cr, were exchanged in a supercell of 96 atoms that repeats every 10.2 Å, and all atoms were relaxed in the fixed cell.", "The remaining notes are on the crystal's structure and ground state.", "A real form can lie above another if it is made at high pressure or temperature. DFT can also misrank two forms, as r²SCAN puts rutile above anatase, and hcp Co above bcc.", "r²SCAN puts the magnetic metals Cr, Fe and Co too low in energy beside many of their compounds, so one that has been made can seem unstable, most of all where that element is among its competing phases."], "structure": {"cell": {"a": 5.108, "c": 4.245}, "sites": [["Cr", "8h", 0.166, 0.666, 0], ["B", "4a", 0, 0, 0.25]], "relaxed_in": "r²SCAN", "starting_structure": "a measured one from the Crystallography Open Database"}, "values": {"energy_to_exchange_two_nearby_atoms_eV": 3.78}, "ground_state": {"method": "r²SCAN", "program": "dft", "energy_above_hull_meV_per_atom": 66, "magnetic_order": "none"}, "notes_on_the_results": {"notes": ["The pair is B–Cr (2.18 Å), whose exchange takes 3.78 eV.", "The mean distance to the atoms that were nearest to each site goes from 2.17 to 2.43 Å with Cr on B's site (3 B and 7 Cr, which end at 2.02 to 2.90 Å) and from 2.22 to 2.18 Å with B on Cr's site (2 Cr and 3 B, which end at 1.74 to 2.92 Å). Those atoms are each site's nearest before the swap, and needn't be so afterwards. The distances that shorten by 0.4 Å or more, to under 3.6 Å, are 1 B–Cr from 2.69 to 2.10 Å, 1 B–Cr from 2.72 to 2.21 Å, 1 B–B from 2.18 to 1.74 Å, 2 Cr–Cr from 3.69 to 2.92 Å, 3 Cr–Cr from 3.68 to 3.05 Å, 1 B–Cr from 3.61 to 2.95 Å and 5 more, which may include new bonds. In all, 1 B and 1 Cr move by 0.7 to 0.9 Å.", "The final run's finer k-points lowered the swap's energy by 0.14 eV, which is included. A learned potential (PET-OMat) gave DFT its first guess, and found no other low minimum by pushing the atoms around this pair, leaving aside any in which it goes back.", "The remaining notes are on the crystal's structure and ground state.", "Another structure of this formula, one from the Materials Project in space group Fddd, lies 7 meV per atom below the crystal."]}, "run_times": {"this_property": ["The learned potential PET-OMat, relaxations of a supercell with an antisite pair (96 atoms, 1 defect position): 51 s on 16 vCPUs (Intel Xeon).", "r²SCAN relaxation in a fixed cell (96 atoms, 16 k-points, 6 steps): 82 s on 16 vCPUs (AMD EPYC).", "r²SCAN relaxation in a fixed cell (96 atoms, 16 k-points, 5 steps): 5 s on one H100 GPU.", "r²SCAN single point (96 atoms, 16 k-points, spin-polarised): 5.6 min on one H100 GPU.", "r²SCAN single point, 2 runs: 24 s (6 atoms, 3,200 k-points) and 9.5 min (96 atoms, 200 k-points) on 16 vCPUs (AMD EPYC).", "r²SCAN single point (6 atoms, 256 k-points): 4 s on 4 vCPUs (AMD EPYC 9R45).", "Together these used 3.2 vCPU-hours and 5.6 min of an H100.", "Its runs, timed or not, include those on the perfect crystal."]}}